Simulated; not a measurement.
{"formula": "CdSiP2", "space_group": "I-42d", "property": "the optical frequencies, with the atoms that move in each", "method": {"name": "lattice dynamics at Γ, starting from the crystal as relaxed in revPBE", "program": "our DFT code", "run_in": "revPBE", "as_run": ["Our DFT code calculated the vibrations at Γ by perturbation theory in revPBE, for the relaxed crystal."], "in_general": "The harmonic frequencies at the zone centre of the primitive cell are calculated in the ground state's own method and magnetic order, for a metal or an insulator. They leave out the longitudinal shift, anharmonicity and the rest of the zone, so they can't show that a crystal is stable. Against 15 or more crystals' measurements, r²SCAN's and HSE06's highest frequency was typically 2 or 3% off, more if soft. Our DFT code gives the force constants, or VASP the forces on displaced atoms, from which our own scripts take them. The scripts impose the crystal's symmetry and the acoustic sum rule, and find the modes."}, "notes": ["Our DFT code calculated the vibrations at Γ by perturbation theory in revPBE, for the relaxed crystal."], "structure": {"cell": {"a": 5.768, "c": 10.623}, "sites": [["Cd", "4a", 0, 0, 0], ["Si", "4b", 0, 0, 0.5], ["P", "8d", 0.2969, 0.25, 0.125]], "relaxed_in": "revPBE", "starting_structure": "a calculated one from the Open Quantum Materials Database"}, "values": {"lowest_optical_vibration_at_Γ_in_cm⁻¹": 66, "highest_vibration_at_Γ_without_the_longitudinal_shift_in_cm⁻¹": 451}, "notes_on_the_results": {"notes": ["Optical vibrations at Γ in cm⁻¹, each with the element that has the largest share of its kinetic energy: 66 (×2, 84% Cd), 83 (93% Cd), 103 (38% Cd), 143 (×2, 37% Cd), 236 (×2, 51% P), 263 (×2, 87% P), 278 (100% P), 281 (85% P), 299 (63% P), 303 (100% P), 358 (100% P), 417 (67% Si), 422 (×2, 61% Si), 450 (55% P), 451 (×2, 55% Si). In a polar crystal these are the transverse frequencies.", "Each element's frequency in cm⁻¹, if one of its atoms moved in every primitive cell, all in step, with the other atoms held, as a root mean square over sites and directions: Cd 112, Si 351 and P 304. The root mean square of all the frequencies at Γ, with the three acoustic ones as zero, is 283 cm⁻¹."]}, "run_times": {"this_calculation": ["Our DFT code, revPBE DFPT Γ-point phonons with their ground state (8 atoms, 5×5×5 k-mesh): 14 s on 16 vCPUs (AMD EPYC)."]}}